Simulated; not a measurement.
{"material": "amorphous Ga₀.₈Mg₀.₂O₁.₀₂N₀.₂₅ on 4H-SiC", "family": "amorphous insulators on GaN and silicon carbide", "design": {"channel": "4H-SiC", "host": "Ga", "guest": "Mg", "share": 0.2, "nitrogen": 0.2}, "what": "one cell of amorphous Ga₀.₈Mg₀.₂O₁.₀₂N₀.₂₅", "formula": "Ga44Mg11N14O56", "method": "Quenched from the melt with the learned potential PET-MAD, which also gave the vibrations, and relaxed with its cell in r²SCAN (our DFT code). The gap with vibrations is from one snapshot, so its difference from the gap at rest is noisy. A gap is at Γ. It passes over one filled level for every 20 anions, and up to as many empty ones that are spread over fewer than ten atoms. The optical permittivity is from r²SCAN in VASP.", "check_against_measurements": {"summary": "Barriers for holes were compared with 18 photoemission values from three groups, mostly of simple oxides on GaN. A change of insulator within one group's values was 0.63 eV off, against 1.03 eV for predicting no change, but among the metal oxides alone it was hardly better than predicting no change. Barriers for electrons failed the same check (1.6 eV off, no better than no change), and oxynitrides, the interface's own dipole and the other properties are unchecked.", "properties": {"barrier for holes": {"bar": "missed, with an error in a change of 0.63 eV, where 0.5 was allowed and predicting no change gives 1.03", "least_change_taken_as_resolved": "0.65 eV"}}, "failed": {"barrier for electrons": "an error in a change of 1.63 eV, against a bar of 0.50 and 1.60 for predicting no change"}}, "known_limit": "Against 12 measured cases on GaN and SiC, ten of this method's conduction edges were within about 0.8 eV, as often high as low. MgO's was about 3 eV too low, and that of an oxide of Al and Ti 1.5 eV too high. So a change in the barrier for electrons between insulators was no better than predicting none.", "caveats": ["By our own rule, a cell is partly crystallised if its cations' strongest Bragg peak is over half a perfect crystal's. Glassy ones have 0.15 to 0.4 of it, and some lie between.", "The hybrid's gaps of these glasses can miss those of real films by about 2 eV either way. Silica's is 9.9 eV against a measured 8.9 (Afanas'ev and Stesmans, 2000), and MgO's barriers on GaN are 2.3 eV for holes and 0.1 for electrons, against a measured 1.2 and 2.8 (Supardan and colleagues, 2019)."], "quench_ps": 15.0, "partly_crystallised": false, "density_g_cm3": 4.662, "optical_permittivity_zz": 3.706, "gap_ev": {"r2scan": 2.233, "hse06": 3.217, "dielectric_dependent_pbe0": 4.12, "dielectric_dependent_pbe0_with_vibrations": 4.054}, "cations": {"Ga": {"anions_around": 4.114, "median_bond_angstrom": 1.892}, "Mg": {"anions_around": 4.545, "median_bond_angstrom": 2.015}}, "largest_force_left_ev_angstrom": 0.015, "structure_from_learned_potential": {"lattice_angstrom": [[11.663, 0.0, 0.0], [0.0, 11.663, 0.0], [0.0, 0.0, 11.663]], "sites_fractional": [["O", 0.7477, 0.4539, 0.5076], ["O", 0.311, 0.9113, 0.5155], ["O", 0.6225, 0.2249, 0.7323], ["O", 0.3016, 0.4385, 0.4158], ["Ga", 0.3069, 0.044, 0.4269], ["Mg", 0.7901, 0.0234, 0.4236], ["Ga", 0.7498, 0.7188, 0.2915], ["Ga", 0.0297, 0.3858, 0.2945], ["O", 0.3056, 0.358, 0.1012], ["O", 0.833, 0.8906, 0.5204], ["Ga", 0.2499, 0.5608, 0.3315], ["Ga", 0.1718, 0.183, 0.6212], ["Mg", 0.391, 0.7473, 0.1692], ["O", 0.6956, 0.6945, 0.4306], ["O", 0.6302, 0.9711, 0.6382], ["O", 0.6968, 0.7105, 0.6543], ["O", 0.6796, 0.372, 0.8975], ["Ga", 0.5865, 0.3398, 0.2605], ["Ga", 0.823, 0.2025, 0.2557], ["Ga", 0.0182, 0.371, 0.7641], ["O", 0.1678, 0.3093, 0.7376], ["Ga", 0.9517, 0.292, 0.0414], ["Ga", 0.917, 0.1697, 0.605], ["Ga", 0.2914, 0.291, 0.3745], ["N", 0.2444, 0.9712, 0.9749], ["Ga", 0.5391, 0.4562, 0.8813], ["Ga", 0.2643, 0.8124, 0.9226], ["Ga", 0.3391, 0.9817, 0.1117], ["O", 0.9649, 0.555, 0.9752], ["O", 0.5089, 0.5479, 0.5371], ["O", 0.2629, 0.5387, 0.6788], ["N", 0.1722, 0.0469, 0.7139], ["O", 0.0509, 0.526, 0.7615], ["Ga", 0.5549, 0.1297, 0.3828], ["O", 0.0904, 0.5321, 0.3355], ["Mg", 0.5087, 0.7059, 0.9217], ["O", 0.7842, 0.8608, 0.2329], ["O", 0.3603, 0.721, 0.0001], ["Ga", 0.0558, 0.1404, 0.3703], ["Mg", 0.3497, 0.5275, 0.5436], ["O", 0.4878, 0.784, 0.591], ["N", 0.1464, 0.2687, 0.2933], ["O", 0.1687, 0.0243, 0.3503], ["Ga", 0.0074, 0.8205, 0.0098], ["Ga", 0.9048, 0.5664, 0.121], ["Ga", 0.2144, 0.8995, 0.6413], ["Ga", 0.7694, 0.3083, 0.4613], ["O", 0.2854, 0.1859, 0.4975], ["Ga", 0.2768, 0.4251, 0.7857], ["O", 0.3127, 0.1383, 0.1306], ["O", 0.1215, 0.7349, 0.9305], ["O", 0.2781, 0.6631, 0.4551], ["O", 0.3075, 0.8598, 0.7692], ["O", 0.9013, 0.3121, 0.6808], ["Mg", 0.4849, 0.9184, 0.7153], ["O", 0.8129, 0.86, 0.8086], ["N", 0.0207, 0.8143, 0.3592], ["Mg", 0.6293, 0.5413, 0.4267], ["Ga", 0.3894, 0.7761, 0.4646], ["O", 0.3077, 0.5962, 0.1924], ["Ga", 0.0986, 0.5792, 0.9041], ["Ga", 0.9771, 0.8244, 0.5204], ["Ga", 0.1415, 0.8863, 0.2708], ["O", 0.8891, 0.7351, 0.0671], ["O", 0.4275, 0.0438, 0.3273], ["O", 0.9156, 0.3515, 0.896], ["O", 0.9067, 0.0524, 0.7149], ["Ga", 0.7395, 0.7929, 0.0663], ["O", 0.632, 0.9756, 0.3832], ["O", 0.9851, 0.4169, 0.1454], ["O", 0.7787, 0.1435, 0.9007], ["N", 0.497, 0.5283, 0.0195], ["N", 0.9133, 0.0771, 0.3072], ["O", 0.4673, 0.783, 0.3295], ["Ga", 0.3402, 0.5136, 0.0568], ["O", 0.8072, 0.5694, 0.7813], ["N", 0.0488, 0.1777, 0.5241], ["O", 0.8946, 0.3202, 0.3485], ["Ga", 0.1872, 0.2466, 0.135], ["Ga", 0.9921, 0.6524, 0.3693], ["O", 0.6773, 0.7042, 0.9462], ["O", 0.5088, 0.1644, 0.5233], ["Ga", 0.8313, 0.9947, 0.9056], ["O", 0.9641, 0.6479, 0.5295], ["O", 0.546, 0.1351, 0.9573], ["N", 0.0771, 0.195, 0.0358], ["O", 0.5214, 0.5902, 0.7925], ["Mg", 0.1098, 0.6306, 0.6417], ["Ga", 0.9252, 0.9272, 0.2426], ["Ga", 0.4942, 0.2015, 0.8156], ["O", 0.4139, 0.0799, 0.7613], ["Ga", 0.5495, 0.6446, 0.6496], ["Ga", 0.621, 0.5503, 0.1172], ["Ga", 0.0306, 0.9615, 0.7561], ["Ga", 0.7477, 0.7174, 0.8078], ["O", 0.8092, 0.2444, 0.1037], ["O", 0.8728, 0.6121, 0.2719], ["N", 0.7737, 0.1628, 0.5352], ["Ga", 0.4205, 0.2509, 0.13], ["Ga", 0.0888, 0.0363, 0.0222], ["O", 0.649, 0.7008, 0.168], ["N", 0.6774, 0.2324, 0.3316], ["Ga", 0.6314, 0.1294, 0.609], ["N", 0.9911, 0.9562, 0.9155], ["N", 0.4908, 0.9242, 0.119], ["Mg", 0.653, 0.833, 0.5205], ["Mg", 0.7755, 0.2699, 0.7884], ["O", 0.5247, 0.8725, 0.869], ["Ga", 0.6801, 0.2279, 0.0011], ["Ga", 0.284, 0.0274, 0.8286], ["O", 0.281, 0.8665, 0.2101], ["O", 0.6048, 0.4917, 0.2679], ["Mg", 0.8138, 0.5798, 0.6015], ["Ga", 0.5267, 0.9213, 0.2754], ["O", 0.725, 0.9454, 0.0182], ["O", 0.2357, 0.4998, 0.9268], ["Ga", 0.821, 0.4866, 0.9135], ["Ga", 0.5666, 0.9695, 0.9833], ["Mg", 0.7889, 0.9438, 0.6717], ["O", 0.4359, 0.2757, 0.2937], ["N", 0.0714, 0.8261, 0.653], ["O", 0.7666, 0.5064, 0.0651], ["O", 0.5696, 0.2924, 0.1074], ["O", 0.4217, 0.351, 0.8268], ["N", 0.049, 0.9195, 0.1375]]}, "structure_after_r2scan": {"lattice_angstrom": [[11.682, -0.053, 0.199], [-0.053, 11.348, 0.13], [0.199, 0.13, 11.899]], "sites_fractional": [["O", 0.7451, 0.4537, 0.5081], ["O", 0.313, 0.911, 0.5169], ["O", 0.6255, 0.2311, 0.7329], ["O", 0.2878, 0.4378, 0.4218], ["Ga", 0.3046, 0.041, 0.4214], ["Mg", 0.7925, 0.0234, 0.4256], ["Ga", 0.7447, 0.7212, 0.2858], ["Ga", 0.0311, 0.3884, 0.2888], ["O", 0.3042, 0.364, 0.0953], ["O", 0.8352, 0.8905, 0.5241], ["Ga", 0.2462, 0.5658, 0.3371], ["Ga", 0.1723, 0.1837, 0.6161], ["Mg", 0.3942, 0.7484, 0.1737], ["O", 0.6906, 0.6989, 0.4246], ["O", 0.6306, 0.9709, 0.642], ["O", 0.6959, 0.7037, 0.6526], ["O", 0.6795, 0.3721, 0.9022], ["Ga", 0.5841, 0.3348, 0.2641], ["Ga", 0.8247, 0.2049, 0.2546], ["Ga", 0.02, 0.3717, 0.7647], ["O", 0.1688, 0.3093, 0.7355], ["Ga", 0.9547, 0.2921, 0.0393], ["Ga", 0.9177, 0.1778, 0.6043], ["Ga", 0.2859, 0.2919, 0.3693], ["N", 0.2488, 0.9729, 0.9726], ["Ga", 0.5383, 0.4549, 0.887], ["Ga", 0.2674, 0.8104, 0.9241], ["Ga", 0.3401, 0.9822, 0.1069], ["O", 0.9615, 0.5568, 0.9727], ["O", 0.5069, 0.5437, 0.5393], ["O", 0.2691, 0.5406, 0.6815], ["N", 0.1738, 0.0464, 0.7125], ["O", 0.0528, 0.531, 0.7607], ["Ga", 0.5603, 0.1218, 0.3942], ["O", 0.0872, 0.5368, 0.3302], ["Mg", 0.5103, 0.7016, 0.9255], ["O", 0.7818, 0.8673, 0.2279], ["O", 0.3569, 0.7124, 0.0047], ["Ga", 0.0555, 0.1411, 0.3713], ["Mg", 0.3479, 0.5193, 0.5436], ["O", 0.4874, 0.7822, 0.5923], ["N", 0.1459, 0.2697, 0.2882], ["O", 0.168, 0.0218, 0.3504], ["Ga", 0.0078, 0.8204, 0.012], ["Ga", 0.9019, 0.5641, 0.1205], ["Ga", 0.2172, 0.8974, 0.6434], ["Ga", 0.7688, 0.3083, 0.4564], ["O", 0.2858, 0.184, 0.4918], ["Ga", 0.2794, 0.425, 0.7895], ["O", 0.3148, 0.1398, 0.1335], ["O", 0.1229, 0.7365, 0.9329], ["O", 0.2735, 0.6633, 0.4619], ["O", 0.3079, 0.8574, 0.7697], ["O", 0.9029, 0.3208, 0.6813], ["Mg", 0.4846, 0.9151, 0.7196], ["O", 0.8157, 0.8596, 0.803], ["N", 0.0147, 0.8155, 0.3576], ["Mg", 0.6284, 0.5406, 0.4273], ["Ga", 0.3918, 0.7739, 0.4692], ["O", 0.3097, 0.596, 0.1991], ["Ga", 0.0972, 0.5797, 0.9004], ["Ga", 0.9784, 0.8215, 0.5199], ["Ga", 0.1386, 0.8863, 0.2669], ["O", 0.8865, 0.7339, 0.0692], ["O", 0.4341, 0.0464, 0.3308], ["O", 0.9176, 0.3498, 0.8959], ["O", 0.9094, 0.0566, 0.7155], ["Ga", 0.7383, 0.7889, 0.0594], ["O", 0.6332, 0.9686, 0.3872], ["O", 0.9862, 0.4175, 0.1426], ["O", 0.7779, 0.1453, 0.8996], ["N", 0.4977, 0.5263, 0.0234], ["N", 0.9157, 0.0791, 0.3087], ["O", 0.4626, 0.7814, 0.3309], ["Ga", 0.3365, 0.5273, 0.0547], ["O", 0.8085, 0.5641, 0.7811], ["N", 0.0507, 0.1842, 0.5216], ["O", 0.893, 0.3252, 0.3442], ["Ga", 0.1882, 0.2485, 0.1322], ["Ga", 0.9811, 0.6505, 0.3682], ["O", 0.6798, 0.6991, 0.9423], ["O", 0.5137, 0.1723, 0.5274], ["Ga", 0.8336, 0.9952, 0.9004], ["O", 0.9624, 0.6435, 0.528], ["O", 0.5467, 0.1355, 0.9573], ["N", 0.0828, 0.1986, 0.0328], ["O", 0.521, 0.5897, 0.7956], ["Mg", 0.1153, 0.6318, 0.6369], ["Ga", 0.9245, 0.9279, 0.2431], ["Ga", 0.4977, 0.2015, 0.8192], ["O", 0.4177, 0.0813, 0.7614], ["Ga", 0.5465, 0.6385, 0.6508], ["Ga", 0.6186, 0.5458, 0.1193], ["Ga", 0.0295, 0.9591, 0.7549], ["Ga", 0.7466, 0.7143, 0.8019], ["O", 0.8122, 0.2374, 0.1026], ["O", 0.8672, 0.6104, 0.2699], ["N", 0.7768, 0.1623, 0.5368], ["Ga", 0.4195, 0.2606, 0.1309], ["Ga", 0.0922, 0.0368, 0.0175], ["O", 0.6464, 0.7012, 0.165], ["N", 0.6788, 0.2297, 0.3347], ["Ga", 0.632, 0.1346, 0.6129], ["N", 0.9923, 0.9573, 0.9141], ["N", 0.4912, 0.9217, 0.1212], ["Mg", 0.6556, 0.8314, 0.5233], ["Mg", 0.7757, 0.2753, 0.7895], ["O", 0.5194, 0.871, 0.8738], ["Ga", 0.6822, 0.227, 0.0038], ["Ga", 0.2832, 0.0294, 0.8245], ["O", 0.2787, 0.8658, 0.2068], ["O", 0.6052, 0.4909, 0.2706], ["Mg", 0.8162, 0.5683, 0.6071], ["Ga", 0.5287, 0.921, 0.275], ["O", 0.7234, 0.9431, 0.011], ["O", 0.2345, 0.5025, 0.9248], ["Ga", 0.8211, 0.4876, 0.9169], ["Ga", 0.5661, 0.968, 0.9835], ["Mg", 0.7902, 0.9492, 0.6698], ["O", 0.4285, 0.2871, 0.2886], ["N", 0.0714, 0.8248, 0.6494], ["O", 0.7652, 0.5017, 0.0679], ["O", 0.5742, 0.2855, 0.1144], ["O", 0.4217, 0.3499, 0.8327], ["N", 0.0488, 0.9194, 0.1358]]}, "run_times": ["r²SCAN and HSE06 on the channel's crystal in our DFT code (8 atoms): 8 s on 16 vCPUs (Intel Xeon).", "melt, quench and vibrations of the glass with PET-MAD, 6 runs (125 atoms): 1,481 to 2,695 s each on 4 vCPUs (AMD EPYC, Intel Xeon).", "r²SCAN relaxation of the glass in our DFT code, 6 runs (125 atoms): 164 to 1,038 s each on 16 vCPUs (AMD EPYC, Intel Xeon).", "levels of the glass in our DFT code, once with HSE06 and twice with dielectric-dependent PBE0, 6 runs (125 atoms): 477 to 850 s each on 16 vCPUs (AMD EPYC, Intel Xeon).", "melt and quench of the insulator on the channel with PET-MAD, 10 runs (304 atoms): 759 to 2,053 s each on 16 vCPUs (AMD EPYC, Intel Xeon).", "r²SCAN relaxation of the stack in our DFT code, 10 runs (400 atoms): 301 to 910 s each on 16 vCPUs (AMD EPYC, Intel Xeon)."]}